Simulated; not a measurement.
{"material": "amorphous Zr₇₂Si₂₁Al₇ oxide", "nominal_atomic_percent": {"Al": 2.36, "O": 66.27, "Si": 7.08, "Zr": 24.28}, "how_its_cells_were_made": "The learned potential PET-MAD-S 1.6 cooled 6 melts of about 99 atoms (starting temperature 3700 to 3900 K) at 81 to 86 K/ps, with its pressure corrected to DFT's, to 45% of their starting temperature, and then to 300 K in a few ps. VASP, in r²SCAN+rVV10 without spin, then relaxed each glass's atoms and volume at 0 K. Springs kept the hot anions from pairing. So fast a quench leaves more disorder than a real glass has, and the composition may really crystallise or unmix.", "cell": "Number 5 of 6. One cell's values scatter about the glass's.", "atoms_in_the_cell": {"Al": 2, "O": 67, "Si": 7, "Zr": 25}, "structure": {"method": "A learned potential's quench, last relaxed in r²SCAN+rVV10 by our DFT code.", "cubic_cell_side_angstrom": 10.764, "positions_angstrom": {"Al": [[10.46, 5.46, 0.58], [4.11, 3.73, 1.1]], "O": [[2.34, 8.86, 10.09], [1.36, 0.1, 5.55], [9.47, 1.65, 1.19], [5.95, 1.92, 8.4], [0.37, 6.12, 3.87], [4.02, 0.14, 6.88], [7.33, 8.49, 5.78], [0.27, 5.33, 8.36], [8.65, 6.57, 7.78], [7.42, 9.34, 1.51], [4.53, 7.71, 5.48], [9.81, 1.53, 6.74], [1.34, 2.8, 8.46], [3.27, 4.25, 2.68], [5.96, 8.72, 3.69], [6.4, 5.11, 8.96], [7.2, 7.84, 9.87], [7.3, 1.32, 10.54], [8.86, 9.89, 3.98], [5.78, 9.24, 7.62], [0.03, 8.04, 8.45], [3.46, 2.63, 6.57], [0.45, 10.4, 7.86], [6.78, 6.13, 1.17], [5.0, 10.76, 10.08], [3.96, 5.22, 0.12], [2.79, 6.81, 3.2], [9.91, 0.93, 9.41], [7.71, 4.26, 3.1], [9.56, 6.45, 10.19], [4.74, 2.39, 10.68], [1.37, 5.99, 0.26], [6.73, 3.26, 5.89], [2.75, 8.6, 7.32], [8.34, 7.33, 3.68], [9.45, 6.02, 1.86], [2.61, 0.37, 8.99], [2.12, 1.8, 3.16], [8.54, 10.14, 7.84], [2.46, 2.97, 0.54], [1.31, 8.68, 4.34], [7.9, 5.7, 5.42], [4.69, 2.42, 4.38], [1.18, 0.56, 0.56], [7.91, 4.0, 0.46], [6.28, 0.61, 5.3], [9.86, 8.27, 5.82], [5.69, 5.9, 6.59], [10.7, 3.76, 0.14], [8.82, 3.56, 8.34], [4.61, 8.08, 0.98], [6.51, 0.78, 2.5], [10.75, 0.6, 3.05], [8.48, 1.72, 3.9], [3.03, 5.1, 8.2], [9.68, 3.98, 5.57], [3.38, 5.06, 5.06], [4.42, 7.39, 8.84], [1.16, 2.72, 5.77], [1.65, 8.88, 1.88], [9.85, 9.06, 0.4], [5.3, 5.85, 3.36], [10.63, 3.39, 3.22], [1.77, 6.86, 5.91], [5.72, 3.63, 1.91], [3.62, 10.74, 1.67], [3.84, 10.15, 4.06]], "Si": [[1.55, 7.08, 4.3], [10.05, 6.62, 8.64], [5.84, 1.42, 9.92], [8.67, 8.52, 4.77], [7.03, 4.58, 1.65], [9.75, 0.42, 7.9], [3.77, 5.54, 3.55]], "Zr": [[3.66, 6.57, 6.96], [10.34, 1.84, 4.62], [2.03, 10.39, 3.25], [6.31, 6.83, 4.76], [0.51, 9.84, 10.07], [8.83, 2.6, 10.24], [0.58, 2.31, 1.68], [2.14, 1.21, 7.14], [5.2, 9.67, 5.47], [2.01, 4.44, 9.67], [8.53, 0.2, 2.33], [8.39, 7.65, 0.87], [9.34, 5.29, 3.94], [5.35, 1.89, 6.51], [5.58, 6.36, 10.14], [3.14, 0.99, 0.08], [5.4, 9.69, 2.11], [7.57, 8.46, 7.93], [10.57, 3.6, 7.29], [2.65, 7.59, 0.9], [2.85, 3.09, 4.57], [7.34, 4.76, 7.16], [3.98, 9.45, 8.63], [0.93, 8.86, 6.43], [6.59, 2.43, 3.73]]}}, "density": {"method": "The volume that VASP's r²SCAN+rVV10 gave after the learned potential's quench.", "known_error": "It was 4% from the measured density (root mean square) in 45 oxide glasses and dense films.", "g_per_cm3": 4.8}, "thermal_conductivity": {"method": "Calculated by the harmonic theory of Allen and Feldman, in r²SCAN+rVV10 without spin, by our plane-wave PAW DFT code. That relaxed the cell's atoms again at its volume, to 0.003 eV/Å, and found its force constants by perturbation theory, at 500 eV and Γ. They were interpolated to 4×4×4 wavevectors, with the long-ranged forces of the Born charges. A mode's diffusivity sums its couplings to the others by the heat flux, and we gave that sum's delta function a Gaussian's standard deviation of 1.2 meV, which is four spacings of the lower half of the modes. The modes have Bose–Einstein statistics, and the structure is frozen at every temperature. Anharmonicity, the long free paths of sound waves, any electrons' heat and a film's interfaces are left out.", "known_error": "It usually reads low, and it failed its check on films. For about 55 bulk oxide glasses at room temperature, it gave a median 0.8 of the measured value, and 0.65 to 1.1 for eight in ten. About a quarter of those were measured as diffusivities, which we multiplied by our own heat capacities. For 19 oxide and nitride films the median was 0.8 too, but that range was 0.5 to 1.6, and it predicted the changes between one laboratory's films no better than assuming none. In–Zn and In–Ga–Zn oxides read 0.45 to 0.75, and no oxide of Hf or Zr could be checked. Other temperatures are nearly unchecked, and the cold values can be much lower still, as Si₃N₄'s was at 100 K.", "cautions": ["Some of these results are doubtful; see the notes after them."], "at_300_k_w_per_m_k": 0.976, "along_x_y_and_z_at_300_k_w_per_m_k": [1.0, 0.922, 1.0], "by_temperature_w_per_m_k": {"100 K": 0.475, "150 K": 0.672, "200 K": 0.811, "250 K": 0.907, "300 K": 0.976, "400 K": 1.06, "500 K": 1.11, "600 K": 1.14}, "notes_on_the_results": {"cautions": ["In this cell, some interpolated modes away from Γ are imaginary, and are left out.", "In this cell, halving or doubling the Gaussian changes the value at 100 K by 12%."]}}, "dielectric_response": {"method": "Perturbation theory in r²SCAN+rVV10 by our DFT code, on a shifted 2×2×2 mesh, with the ions' part from the harmonic modes at Γ. One soft mode can dominate that part in a cell.", "known_error": "These weren't themselves checked against measurements. In 356 oxide cells both constants were a median 2% above those of a method in VASP, whose static constant erred by about 25% against measured oxides. That one was 1.6 to 1.8 times too high for five of nine films with much La or Zr, and only 0.4 to 0.6 of the four highest measured constants, those of Nb₂O₅, SrTa₂O₆, LaLuO₃ and a bismuth borate.", "electronic_dielectric_constant": 4.15, "static_dielectric_constant": 19.7, "mean_born_charges_e": {"Al": 3.03, "O": -2.37, "Si": 3.56, "Zr": 5.11}}, "run_times": ["r²SCAN+rVV10 relaxation, perturbation theory with a field and Allen–Feldman sums in our DFT code (101 atoms): 571 s on 16 vCPUs (AMD EPYC)."]}